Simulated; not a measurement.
{"formula": "CaMg30TiO32", "space_group": "P4/mmm", "property": "magnetic ground state among collinear orders", "method": {"name": "r²SCAN+U (U = 1.4 eV on Ti)", "program": "dft", "known_error": "On oxides and halides with a U in our tests, it told rightly whether a magnet has a net moment or is an antiferromagnet in 158 of 184, missed measured ordered moments by 0.3 μB on average, and gave an order to 10 of 11 that really have none. Its competing phases and elements may have used any of our builds. Put on one zero, their energies agreed within 0.13 meV per atom in nine of ten, but about one magnetic run in fifty ended in another state."}, "notes": ["The moments are spins alone, and a site's is that within a sphere whose radius is about 0.4 of its atom's shortest bond.", "In our tests on oxides, the gap in r²SCAN with a U missed measured ones by 0.5 eV on average, and was about as often too wide as too narrow."], "caution": "Some of these results are doubtful; see the notes after them.", "structure": {"cell": {"a": 8.473, "c": 8.486}, "sites": [["Ca", "1a", 0, 0, 0], ["Mg", "1c", 0.5, 0.5, 0], ["Mg", "1d", 0.5, 0.5, 0.5], ["Mg", "2e", 0, 0.5, 0.5], ["Mg", "2f", 0, 0.5, 0], ["Mg", "4j", 0.2532, 0.2532, 0], ["Mg", "4k", 0.2509, 0.2509, 0.5], ["Mg", "8s", 0.2547, 0, 0.2517], ["Mg", "8t", 0.2506, 0.5, 0.2504], ["Ti", "1b", 0, 0, 0.5], ["O", "2g", 0, 0, 0.2565], ["O", "2h", 0.5, 0.5, 0.2503], ["O", "4i", 0, 0.5, 0.2511], ["O", "4l", 0.2631, 0, 0], ["O", "4m", 0.2591, 0, 0.5], ["O", "4n", 0.2524, 0.5, 0], ["O", "4o", 0.2515, 0.5, 0.5], ["O", "8r", 0.2498, 0.2498, 0.25]], "relaxed_in": "r²SCAN+U (U = 1.4 eV on Ti)", "starting_structure": "a calculated one from the Alexandria database"}, "values": {"magnetic_order": "ferromagnetic", "kind_of_order_is_decided_in_this_method": false, "net_moment_μB_per_formula_unit": 2.0, "magnetisation_T": 0.038, "site_moments_μB": {"Ti": 1.27}, "list_of_orders": [{"order": "spins opposed in 2/3 of the Ti–Ti pairs at 8.48 Å", "energy_meV_per_magnetic_atom": -0.2}, {"order": "spins opposed in 1/3 of the Ti–Ti pairs at 8.48 Å", "energy_meV_per_magnetic_atom": -0.2}, {"order": "spins opposed in all of the Ti–Ti pairs at 8.48 Å", "energy_meV_per_magnetic_atom": -0.2}, {"order": "parallel spins", "energy_meV_per_magnetic_atom": 0}]}, "ground_state": {"method": "r²SCAN+U", "program": "dft", "energy_above_hull_meV_per_atom": 33}, "notes_on_the_results": {"notes": ["By their coarse meshes of k-points, the list's energies can be several meV off.", "The lowest calculated mixture of competing phases rests on the fitted energy of Ti, with which that metal's compounds are usually off by 0.1 eV for each of its atoms, and seldom by over 0.3. Alloys and other metal-rich compounds of Ti are left out in r²SCAN+U, and one of them might lower the mixture.", "The magnetic order is undecided, since the lowest states are too close to rank with confidence. One of them has opposed spins and no net moment, and the values are for another. The spins lie 8.5 Å or more apart and hardly couple, so they would be paramagnetic at all but the lowest temperatures.", "No state is clearly lower than this one, of those found from seven collinear starts. The list's distances and energies, per Ti, are from rougher runs with fewer k-points, on the structure relaxed from parallel spins. With the full k-points, and relaxed only where that promised a gain, the best other state lies 0.2 meV per Ti lower. That is so slight that parallel spins are shown by convention. In the rougher runs, an opposed order at −0.2 meV per Ti has a gap in r²SCAN+U that is 0.05 eV wider than parallel spins'. The list leaves out the state without moments, which lies at +1411.", "The electrons with a U may settle in several states, and this is the lowest that a search found in this cell. The orbitals with a U have less symmetry than the starting structure, and the atoms were free to follow. A run that starts from free atoms' orbitals, with high parallel spins, ends instead in a metal. That lies 7 meV per atom above the lowest state that a search of the orbitals finds, with both on a starting guess that a learned potential had relaxed and DFT hadn't."]}}